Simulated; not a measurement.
{"formula": "PtVS4", "space_group": "P1", "property": "one free layer's structure and bands, and the energy to peel it off the crystal", "method": {"name": "r²SCAN+rVV10, with HSE06 for the gap that is marked so", "program": "dft", "known_error": "Layers with moments or a Hubbard U are all but untested against measurement, and in our tests of r²SCAN+rVV10 on others its exfoliation energies lay within the wide scatter of measurements for three crystals and 35% under the one measurement for a fourth, the gaps of 11 monolayers were on average a fifth narrower than tunnelling spectra give on a substrate (which itself narrows them), and the ionisation energies of three dichalcogenides were within 0.15 eV of the usual values on a substrate, so that with the narrow gaps their affinities came out 0.4 to 0.6 eV too large, while wide-gap BN's ionisation energy was 1.5 eV too small. Those tests were all without HSE06."}, "notes": ["The gap is called direct or indirect in the zone of the layer's magnetic cell.", "Here k is in the reciprocal vectors of the layer's cell.", "The layer is polar, so its ionisation energies and affinities are for its lower face and then its upper one, by the heights in its structure.", "The layer's other figures leave out spin–orbit coupling.", "The free layer keeps the order of spins that it has within the crystal, and no other was tried.", "The shortest contact between the crystal's layers is S–S.", "The layer was relaxed with about 14 Å of vacuum between its images, keeping its symmetry, and wasn't tested for distortions or unstable vibrations. Its cell is converged to about 0.3% by its stress, with any steps made between relaxations in fixed cells.", "The space group and the ground state are the bulk crystal's, as are the sizes of the errors in the later notes, though their warnings about the method hold for the layer too.", "The remaining notes are on the crystal's structure and ground state.", "Without a U, the gap in r²SCAN+rVV10 of a compound with moments on an open d shell can be several times too narrow.", "r²SCAN+rVV10 can choose the wrong magnetic order, or give one to a crystal that really has none."], "caution": "Some of these results are doubtful; see the notes after them.", "values": {"exfoliation_energy_meV_per_Å2": 20.6, "exfoliation_energy_meV_per_atom": 68, "exfoliation_energy_from_a_better_stacking_meV_per_Å2": 21.1, "layer_band_gap_eV": 0.57, "layer_gap_is_direct": null, "layer_least_direct_gap_eV": 0.59, "layer_least_direct_gap_at": "k = (0, 0.5)", "layer_band_gap_hse06_eV": 1.5, "layer_band_gap_with_spin_orbit_eV": 0.55, "layer_ionisation_energy_eV": [6.12, 6.08], "layer_electron_affinity_eV": [5.55, 5.51], "layer_step_in_vacuum_level_eV": 0.04, "layer_magnetic_order": "antiferromagnetic", "layer_thickness_between_outermost_nuclei_Å": 2.94, "layer_strain_when_freed_percent": {"least": -0.2, "greatest": 0.0}, "layer_spacing_in_the_crystal_Å": 5.78, "shortest_contact_between_layers_Å": 3.49}, "structure": {"free_layer": {"layer_group_in_its_standard_setting": "p1", "cell": {"a": 3.419, "b": 11.621, "gamma": 92.51}, "columns": ["element", "x", "y", "height_Å", "moment_within_its_sphere_μB"], "atoms": [["Pt", 0.0098, 0.4975, -0.078, 0.01], ["Pt", 0.0098, 0.9974, -0.078, -0.01], ["V", 0.4166, 0.2263, 0.015, 0.96], ["V", 0.4166, 0.7263, 0.015, -0.96], ["S", 0.518, 0.0769, -1.468, -0.05], ["S", 0.518, 0.5769, -1.468, 0.05], ["S", 0.9756, 0.3235, -1.306, -0.06], ["S", 0.9756, 0.8235, -1.306, 0.06], ["S", 0.4975, 0.4088, 1.205, -0.04], ["S", 0.4975, 0.9088, 1.205, 0.04], ["S", 0.9724, 0.1583, 1.468, -0.08], ["S", 0.9724, 0.6583, 1.468, 0.08]], "relaxed_in": "r²SCAN+rVV10"}, "bulk_crystal": {"cell": {"a": 3.425, "b": 5.812, "c": 6.084, "alpha": 99.03, "beta": 105.39, "gamma": 92.63}, "sites": [["Pt", "1a", 0, 0, 0], ["V", "1a", 0.4147, 0.4601, 0.0148], ["S", "1a", 0.0854, 0.37, 0.2649], ["S", "1a", 0.3919, 0.1149, 0.7592], ["S", "1a", 0.5953, 0.8617, 0.2221], ["S", "1a", 0.8592, 0.6146, 0.787]], "relaxed_in": "r²SCAN+rVV10", "starting_structure": "a calculated one from the Alexandria database"}}, "ground_state": {"method": "r²SCAN+rVV10", "program": "dft", "energy_above_hull_meV_per_atom": 73, "magnetic_order": "antiferromagnetic", "kind_of_order_is_decided_in_this_method": false}, "notes_on_the_results": {"notes": ["By an estimate from runs of rigid layers, the crystal would gain 0.5 meV/Å² by sliding its layers to another stacking.", "The layer's gap comes out indirect, with its valence top at k = (0, 0.5) and its conduction bottom at Γ, but by under 0.1 eV, too little for the method to settle.", "In HSE06, by the DFT code, at the same positions and without spin–orbit coupling or a dipole correction, the layer's gap is 1.50 eV. The crystal's gap in HSE06 is 1.13 eV.", "In the DFT code's r²SCAN+rVV10, with no dipole correction, the layer's gap is 0.55 eV with spin–orbit coupling and 0.57 eV without. The run with the coupling was started with the spins along the layer's normal.", "The cell given is the layer's magnetic one, with 2 times the area of its chemical cell.", "The remaining notes are on the crystal's structure and ground state.", "The magnetic order is undecided, since the lowest states are too close to rank with confidence.", "The gap depends on the order: in r²SCAN+rVV10 and on the same k-points, another state, with a net moment of 1.0 μB per formula unit, has a gap that is 0.19 eV narrower."]}, "run_times": {"this_property": ["r²SCAN+rVV10 single point, 12 runs (12 atoms, spin-polarised): from 11 s (27 k-points, cell with vacuum) to 20 s (189 k-points) on 16 vCPUs (AMD EPYC), summing to 3.2 min.", "r²SCAN+rVV10 relaxation in a fixed cell, 5 runs (12 atoms, 27 k-points, spin-polarised, cell with vacuum): from 17 s to 24 s (both of those: 6 steps) on 16 vCPUs (AMD EPYC), summing to 1.7 min.", "r²SCAN+rVV10 single point with band energies, 5 runs (12 atoms, spin-polarised, cell with vacuum): from 15 s (20 k-points, bands at 14 k-points) to 47 s (27 k-points, bands at 123 k-points) on 16 vCPUs (AMD EPYC), summing to 2.8 min.", "HSE06 single point with band energies (12 atoms, 10 k-points, bands at 3 k-points, spin-polarised, cell with vacuum): 34 s on 32 vCPUs (AMD EPYC).", "HSE06 single point with band energies (12 atoms, 36 k-points, bands at 4 k-points, spin-polarised): 34 s on 16 vCPUs (AMD EPYC).", "r²SCAN+rVV10+SOC single point with band energies (12 atoms, 20 k-points, bands at 14 k-points, cell with vacuum): 36 s on 16 vCPUs (AMD EPYC).", "Together these used 2.7 vCPU-hours."]}}